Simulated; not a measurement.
{"property": "binding energies and charge levels of a defect pair", "host": "crystalline InGaZnO₄, with Ga and Zn ordered in rows", "formula": "InGaZnO4", "space_group": "P2/m", "defect": "Mg on a site of Zn next to Si on a site of Ga", "symbol": "Mg_Zn–Si_Ga", "method": "The defects' values and the gaps are calculated by DFT, and not measured. The main ones are the hybrid HSE06's, with PBE0's and r²SCAN's beside them where those were obtained. The program is the DFT code, a plane-wave PAW code, at 420 eV, with one mean-value k-point in each supercell. In every functional the cell is held at r²SCAN's lattice, and the host's sites and the distances between them are r²SCAN's. At each charge r²SCAN relaxed many starts in the small cell (sites, bonds made or broken, spins and random moves), and the best of those in the main cell. HSE06 then relaxed the best few at the charges that might be stable, with further starts where a carrier might settle on one atom. PBE0, whose gap is wider, relaxed HSE06's lowest states again. Charged cells have Kumagai and Oba's correction (Phys. Rev. B 89, 195205), by our own code, with the static permittivity. Band edges are the perfect crystal's in the same functional, a hybrid's from a coarse mesh plus r²SCAN's change to a fine one, and they aren't shifted to the measured gap. As a check of the size, r²SCAN's lowest structures were relaxed again in the large cell. There is no spin–orbit coupling, dispersion term or vibrational energy. Each run's spin is collinear and fixed. Open shells with no net spin were tried only on dangling bonds in a covalent crystal, or where some moments had turned over by themselves. Holes on separate anions were mostly tried only with parallel spins, so their net spin is undecided.", "known_error": "Against 60 measured levels of pairs, most of them in Si and none a deep one in an oxide, this method's HSE06 missed by 0.09 eV on average and by at most 0.42, so close levels or spins may be in the wrong order, and 14 of the 60 came out metastable or at or beyond a band's edge. Against 18 measured binding energies HSE06 missed by 0.21 eV on average and by at most 0.74, nearly always binding too strongly. Other functionals' values weren't checked against measurements. Levels in wide-gap oxides and nitrides are probably less sure, since they move with the share of exact exchange. The large cell moved about 95% of r²SCAN's levels and bindings by 0.09 eV or less, though it tends to move a layered host's further. Searching 61 defects again, with three times the random moves, found a lower state in HSE06 for 5 of them, by 0.2 to 0.5 eV, and at 7 of 183 stable charges.", "definitions": "The two parts are nearest neighbours of their kinds of site, and an interstitial lies beside its partner or on an atom beside it. A binding energy is the separate parts' energy less the pair's, so it's positive where they attract. At a fixed charge the parts share it in the cheapest way that their counted states allow, which may leave a hole (h⁺) or an electron (e⁻) to the crystal. At a given Fermi level each has its own stable charge, and electrons come and go at that level. A neutral defect is the lowest of its neutral state and its charged ones with their carriers given to the crystal, at the band's edge or self-trapped. Each charge has the lowest sites, shape and spin that were found for it, so a level may join states on unlike sites. Levels are thermodynamic. Stable charges, structures and unlabelled values are HSE06's. A level at or just beyond an edge is of a localised state, and may lie inside the real gap, above all where HSE06's is too narrow. Another functional's values are for the same charges, from its own valence band, and may lie outside its own gap. They're left out where no such state was obtained in it, or its lowest isn't counted. A state isn't counted if a carrier has over 30% of its weight spread on the far half of the atoms, so shallow, hydrogen-like levels are missing, and such a donor or acceptor shows as charged across the gap. Nor is one in which the host breaks down at an extreme charge, by joining its anions with more holes than the parts bring or by further atoms leaving their sites, though most that have a milder charge's shape do count, as do most pairs with v_O at +2. Such states weren't searched in full. A state's energy is its cell's less the perfect cell's, with its electrons exchanged at the valence band's top and no reservoir for its atoms. Its nearest atoms are in Å from its middle. An atom's moment is the spin in its share of the cell, which can be a neighbour's dangling bond's. A small v is a vacancy.", "notes_with_values_in_HSE06_unless_they_name_another_method": [], "band_gap_eV": {"HSE06": 2.98, "PBE0": 3.68, "r2SCAN": 1.78}, "binding_energies": {"at_fixed_charge": [{"reaction": "Mg_Zn(0) + Si_Ga(+1) → Mg_Zn–Si_Ga(+1)", "binding_eV": {"HSE06": 0.04, "PBE0": 0.04, "r2SCAN": 0.05, "r2SCAN_in_the_large_cell": 0.05}}], "by_fermi_level_in_HSE06": [{"fermi_level": "the valence band's top", "reaction": "Mg_Zn(0) + Si_Ga(+1) → Mg_Zn–Si_Ga(+1)", "binding_eV": {"HSE06": 0.04}}, {"fermi_level": "mid-gap", "reaction": "Mg_Zn(0) + Si_Ga(+1) → Mg_Zn–Si_Ga(+1)", "binding_eV": {"HSE06": 0.04}}, {"fermi_level": "the conduction band's bottom", "reaction": "Mg_Zn(0) + Si_Ga(+1) → Mg_Zn–Si_Ga(+1)", "binding_eV": {"HSE06": 0.04}}], "between_neutral_defects_in_HSE06": {"binding_eV": {"HSE06": 0.04}, "with_their_carriers_in_the_crystal": ["Mg_Zn–Si_Ga(+1)", "Si_Ga(+1)"]}}, "stable_charges_in_HSE06": [1], "charge_transition_levels": [], "parts_alone": {"Mg_Zn": {"stable_charges_in_HSE06": [0], "charge_transition_levels": []}, "Si_Ga": {"stable_charges_in_HSE06": [1], "charge_transition_levels": []}}, "states": [{"method": "HSE06", "charge": 1, "stable_for_fermi_levels_eV": [0.0, 2.98], "net_spin_μB": 0, "structure": "One Mg lies on a 5-fold site of Zn, with 5 O at 1.96 to 2.21 Å. One Si lies 0.30 Å from a 5-fold site of Ga, with 4 O at 1.63 to 1.67 Å. Those two atoms are 3.26 Å apart.", "energy_eV": {"HSE06": 4534.639}, "of_which_Kumagai_Oba_correction_eV": 0.088, "nearest_atoms": ["Mg -0.82 -1.40 0.12", "Si 0.82 1.40 -0.12", "O -0.55 0.60 0.24", "O 0.79 3.02 0.27", "O 2.21 0.57 0.28", "O 0.86 1.42 -1.79", "O 0.86 -2.36 0.46", "O -2.53 -2.42 0.35", "O -0.86 -1.46 -1.88", "O -0.76 -1.33 2.33", "O 0.78 1.37 2.52"], "next_state_found": {"method": "HSE06", "higher_by_eV": {"HSE06": 0.09}, "net_spin_μB": 0, "structure": "One Mg lies on a 5-fold site of Zn, with 5 O at 1.92 to 2.41 Å. One Si lies on a 5-fold site of Ga, with 4 O at 1.63 to 1.67 Å. Those two atoms are 3.41 Å apart."}}], "search": {"charges_tried": [-1, 0, 1], "r2SCAN_relaxations_in_the_small_cell": 147, "r2SCAN_relaxations_in_the_main_cell": 6, "HSE06_relaxations": 2}, "host_crystal": {"lattice": "relaxed in r²SCAN", "primitive_cell_Å": ["6.6339 0.0247 0.0277", "-1.6478 2.8541 0.0000", "1.6985 0.9806 8.6079"], "atoms_Å": ["Ga 1.6543 2.8578 0.0470", "In 1.6927 2.8800 5.5759", "Ga 0.0327 1.9216 2.4968", "O 1.6350 2.8467 2.2002", "O 0.0520 1.9327 0.3436", "O 6.6606 1.9428 4.4664", "O 5.0066 0.9878 6.7130", "Zn 1.6929 0.9774 8.5639", "In 5.0097 2.8923 5.5897", "Zn 3.3403 1.9285 2.5878", "O 5.0529 2.9173 2.3209", "O 3.2680 1.8868 0.2505", "O 3.3670 1.9440 4.5695", "O 1.6662 0.9620 6.5822"], "static_permittivity_in_r2SCAN_xx_yy_zz": [9.2, 9.1, 17.2], "supercells": {"small": {"atoms": 84, "nearest_image_Å": 9.9}, "main": {"atoms": 168, "nearest_image_Å": 13.2, "matrix": [[-2, -3, 1], [0, 3, -1], [-1, -3, -1]], "k_point": [0.147, 0.187, -0.292]}, "large": {"atoms": 336, "nearest_image_Å": 17.3}}}, "run_times": ["search of many r²SCAN relaxations, four at a time, in the small cell, 6 runs (84 atoms): 907 to 1,475 s each on 16 vCPUs (AMD EPYC).", "r²SCAN relaxation, in the main cell, 7 runs: 75 to 145 s each on 8 vCPUs (AMD EPYC, Intel Xeon).", "HSE06 band edges, in the primitive cell (14 atoms): 20 s on 32 vCPUs (AMD EPYC).", "r²SCAN band edges, in the primitive cell, 2 runs (14 atoms): 8 to 75 s each on 32 vCPUs (AMD EPYC).", "HSE06 relaxation, in the main cell, 3 runs: 7 to 8 s each on one H100.", "r²SCAN relaxation, in the large cell: 64 s on 32 vCPUs (AMD EPYC).", "r²SCAN relaxation, in the large cell: 7 s on one H100.", "PBE0 relaxation, in the main cell, 2 runs: 7 s each on one H100.", "PBE0 band edges, in the primitive cell (14 atoms): 19 s on 32 vCPUs (AMD EPYC)."]}